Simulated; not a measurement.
{"formula": "Mg3ZrTi2N6", "space_group": "C2/m", "property": "orbital make-up of the electronic states", "method": {"name": "r²SCAN, with Löwdin's projections of the states", "program": "our DFT code", "known_error": "In our tests on 61 crystals, our DFT code and VASP agreed within 0.05 eV on a centre and 1 point on a share nine times in ten, but another choice of orbitals often changes a share by 10 to 60% of itself, and typically moves a centre by 0.1 eV, or by 0.3 for an early metal's d and 0.7 for a metal's p."}, "notes": ["Our DFT code projects the states on free atoms' orbitals, made orthogonal by Löwdin's method, and our own script averages over energy, so counts and shares are approximate.", "A shell's centre is the mean energy of the middle 80% of its filled states, over all its element's atoms, and its marks are the means around their 10% and 90% points. Its count includes its share of the bonds, so a formally empty shell has one too.", "What a shell has below the lowest energy that is counted, as in the 2s bands of N, O and F, is left out, so its count can be short.", "Energies are from the valence-band top, and states are counted down to −12 eV. A shell may have gaps between its marks, so its centre is a mean and needn't be a level. Weight in a distant band can pull a mark far out, and the centre too.", "The shares of the highest filled and the lowest empty state are means over any states that are degenerate with them. Those within 0.3 eV can differ, since a flatter band nearby can outweigh that state.", "The rest of the states lies in shells that aren't named, such as most elements' outer s, or in no orbital, as between the atoms. Most metals' empty p shells aren't projected on, so their neighbours' counts and shares take in part of that weight."], "values": {"filled_shells": {"Zr 4d": {"electrons_per_atom": 2.1, "centre_eV": -3.58, "lower_mark_eV": -5.2, "upper_mark_eV": -1.8}, "Ti 3d": {"electrons_per_atom": 2.2, "centre_eV": -3.25, "lower_mark_eV": -5.0, "upper_mark_eV": -1.6}, "N 2p": {"electrons_per_atom": 4.5, "centre_eV": -2.77, "lower_mark_eV": -4.8, "upper_mark_eV": -1.0}}, "shares_within_0.3_eV_of_the_valence_band_top_percent": {"N 2p": 95, "Ti 3d": 2, "Zr 4d": 1, "the rest": 3}, "shares_within_0.3_eV_of_the_conduction_band_bottom_percent": {"Ti 3d": 60, "Zr 4d": 18, "N 2p": 15, "the rest": 8}, "shares_of_the_highest_filled_state_percent": {"N 2p": 98, "the rest": 2}, "shares_of_the_lowest_empty_state_percent": {"Ti 3d": 62, "Zr 4d": 18, "N 2p": 11, "the rest": 8}}, "structure": {"cell": {"a": 5.337, "b": 9.25, "c": 5.338, "beta": 109.42}, "sites": [["Mg", "2a", 0, 0, 0], ["Mg", "4g", 0, 0.3308, 0], ["Zr", "2d", 0, 0.5, 0.5], ["Ti", "4h", 0, 0.1667, 0.5], ["N", "4i", 0.2332, 0, 0.7341], ["N", "8j", 0.2505, 0.1723, 0.2684]], "relaxed_in": "r²SCAN", "starting_structure": "a calculated one from the Alexandria database"}, "ground_state": {"method": "r²SCAN", "program": "our DFT code", "energy_above_hull_meV_per_atom": 27, "magnetic_order": "none"}, "notes_on_the_results": {"notes": ["The remaining notes are on the crystal's structure and ground state.", "At its size, the gap in r²SCAN is typically 20 to 40% too narrow, by our tests, and can be under half the real one."]}, "run_times": {"this_property": ["Our DFT code, r²SCAN single point with density of states (12 atoms, 294 k-points, 1,859-point k-mesh for the density of states): 23 s on 16 vCPUs (AMD EPYC)."]}}